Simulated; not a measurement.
{"formula": "CrI3", "space_group": "C2/m", "property": "phonon spectrum", "method": {"name": "harmonic phonons by finite displacements in r²SCAN+U+rVV10", "program": "The DFT code for the forces and phonopy 4.13 for the interpolation, with our own scripts for the force constants and sums", "known_error": "In our tests of r²SCAN on magnetic insulators, mostly with a U, the highest optical frequency at Γ, without any longitudinal shift, was typically 1% from the measured one and at worst 35% (17 crystals), and the entropy, which lacks the spins' part, up to 22% too low (4)."}, "notes": ["The force constants are from frozen waves at 6 distinct wavevectors, on a superlattice that is at least 13 Å across.", "The LO–TO splitting is from Born charges and ε∞ found by perturbation theory with PBEsol+U, on the crystal as relaxed in PBEsol+U, with a U of 2.8 eV on Cr, so the longitudinal modes and the highest frequency are less sure than the rest.", "The optical frequencies at Γ are without the shift of the longitudinal modes.", "The sums over the modes are given whether or not the crystal survives to each temperature, and leave out anharmonicity, thermal expansion and the spins' part.", "An instability between the calculated wavevectors could be missed, as could a weak one to a uniform strain.", "The Debye temperature is that of a Debye spectrum with the same mean frequency, and can lie far from the usual one, which rests on the sound waves.", "The dispersion's lines are in the reciprocal axes of the conventional cell, and run from Γ up to the wave that doubles the primitive cell. A point with * is interpolated, which is least sure for the lowest branches, and can make a real mode imaginary. At ζ = 0 the longitudinal modes have their shift for that direction.", "Wavevectors q are in the reciprocal axes of the conventional cell. After ≡ comes the shortest equivalent one.", "The values leave out spin–orbit coupling.", "The remaining notes are on the crystal's structure and ground state.", "In our tests on five chlorides and bromides, the gap in r²SCAN with a U was up to 1.5 eV too narrow.", "With spin–orbit coupling a gap in r²SCAN+U+rVV10 is usually too narrow, so it needn't be nearer the real one than the gap without.", "r²SCAN+U+rVV10 can choose the wrong magnetic order, or give one to a crystal that really has none."], "caution": "The crystal's structure or ground state is in some doubt; see the notes after the results.", "values": {"has_imaginary_modes": false, "highest_frequency_cm-1": 257, "optical_frequencies_at_gamma_cm-1": [52, 54, 59, 79, 81, 83, 90, 102, 103, 105, 105, 111, 112, 126, 126, 210, 219, 219, 231, 232, 254], "highest_longitudinal_frequency_at_gamma_cm-1": 255, "frequencies_at_zone_boundary_cm-1": {"q = (0, 0, 1/2)": [17, 17, 37, 52, 53, 60, 77, 82, 82, 90, 102, 103, 104, 105, 112, 112, 122, 126, 210, 219, 221, 231, 232, 257], "q = (1, 0, 0) ≡ (0, 1, 0)": [26, 41, 42, 55, 63, 66, 68, 70, 80, 81, 92, 106, 107, 107, 110, 112, 123, 126, 211, 220, 228, 238, 240, 247], "q = (1/2, 1/2, 0)": [30, 41, 42, 57, 64, 66, 66, 74, 79, 81, 89, 102, 106, 109, 113, 113, 123, 125, 211, 220, 227, 237, 241, 241], "q = (1/2, 1/2, 1/2)": [32, 40, 44, 52, 65, 66, 67, 70, 78, 82, 89, 104, 106, 109, 110, 113, 122, 126, 212, 220, 224, 236, 240, 247], "q = (1, 0, 1/2) ≡ (0, 1, 1/2)": [36, 38, 46, 55, 64, 65, 67, 72, 77, 83, 87, 102, 104, 109, 112, 115, 122, 125, 212, 221, 222, 236, 240, 241]}, "dispersion_cm-1": {"(ζ, 0, 0)": {"ζ = 0": [0, 0, 0, 52, 54, 59, 79, 81, 83, 90, 102, 103, 105, 105, 111, 112, 126, 126, 210, 219, 228, 231, 232, 254], "ζ = 1/4*": [16, 22, 35, 54, 55, 59, 73, 74, 85, 92, 96, 99, 104, 107, 112, 114, 125, 126, 210, 220, 225, 234, 236, 249], "ζ = 1/2*": [32, 40, 50, 54, 55, 67, 68, 70, 75, 88, 95, 97, 103, 111, 112, 115, 123, 125, 212, 222, 222, 237, 241, 243], "ζ = 3/4*": [37, 41, 51, 51, 57, 64, 68, 70, 74, 92, 92, 97, 103, 111, 111, 115, 123, 124, 215, 220, 222, 238, 239, 246], "ζ = 1": [26, 41, 42, 55, 63, 66, 68, 70, 80, 81, 92, 106, 107, 107, 110, 112, 123, 126, 211, 220, 228, 238, 240, 247]}, "(0, ζ, 0)": {"ζ = 0": [0, 0, 0, 52, 54, 59, 79, 81, 83, 90, 102, 103, 105, 105, 111, 112, 126, 126, 210, 219, 228, 231, 232, 254], "ζ = 1/4*": [9, 13, 22, 53, 54, 58, 77, 77, 85, 92, 101, 103, 105, 105, 111, 112, 126, 126, 210, 219, 228, 233, 234, 252], "ζ = 1/2*": [18, 24, 41, 53, 55, 59, 70, 73, 87, 91, 95, 104, 105, 106, 111, 112, 125, 126, 210, 219, 227, 237, 237, 249], "ζ = 3/4*": [25, 32, 50, 54, 59, 61, 68, 70, 85, 85, 92, 105, 106, 107, 111, 111, 124, 126, 211, 220, 228, 238, 239, 247], "ζ = 1": [26, 41, 42, 55, 63, 66, 68, 70, 80, 81, 92, 106, 107, 107, 110, 112, 123, 126, 211, 220, 228, 238, 240, 247]}, "(0, 0, ζ)": {"ζ = 0": [0, 0, 0, 52, 54, 59, 79, 81, 83, 90, 102, 103, 105, 105, 111, 112, 126, 126, 210, 219, 219, 231, 232, 255], "ζ = 1/8*": [6, 7, 14, 52, 53, 60, 78, 81, 82, 90, 102, 103, 105, 105, 111, 112, 126, 126, 210, 219, 219, 231, 232, 255], "ζ = 1/4*": [12, 12, 26, 52, 53, 60, 77, 82, 82, 90, 103, 103, 104, 105, 112, 112, 124, 126, 210, 219, 220, 231, 232, 256], "ζ = 3/8*": [16, 16, 34, 52, 53, 60, 77, 82, 82, 90, 103, 103, 104, 105, 112, 112, 123, 126, 210, 219, 220, 231, 232, 256], "ζ = 1/2": [17, 17, 37, 52, 53, 60, 77, 82, 82, 90, 102, 103, 104, 105, 112, 112, 122, 126, 210, 219, 221, 231, 232, 257]}}, "density_of_states": {"bin_width_cm-1": 20, "percent_of_modes": [1, 8, 13, 14, 12, 20, 8, 0, 0, 0, 7, 13, 5]}, "mean_frequency_cm-1": 119, "mean_frequency_by_element_cm-1": {"Cr": 208, "I": 89}, "debye_temperature_of_the_mean_frequency_K": 228, "widest_gap_cm-1": 82, "branch_groups": [{"branches": 18, "range_cm-1": [0, 128], "kinetic_energy_percent": {"I": 96}}, {"branches": 6, "range_cm-1": [210, 257], "kinetic_energy_percent": {"Cr": 87, "I": 13}}], "zero_point_energy_meV_per_atom": 22.1, "vibrational_free_energy_meV_per_atom": {"50 K": 20, "100 K": 13, "200 K": -15, "298 K": -56, "600 K": -222, "1000 K": -503}, "vibrational_entropy_J_per_K_mol_atoms": {"50 K": 8.5, "100 K": 19.5, "200 K": 34.4, "298 K": 43.8, "600 K": 60.9, "1000 K": 73.6}, "isochoric_heat_capacity_J_per_K_mol_atoms": {"50 K": 12.3, "100 K": 19.2, "200 K": 23.1, "298 K": 24.1, "600 K": 24.7, "1000 K": 24.9}, "isochoric_specific_heat_at_298_K_J_per_g_K": 0.223, "mean_on_site_force_constant_N_per_m": {"Cr": 143, "I": 72}, "rms_displacement_along_one_axis_at_298_K_Å": {"Cr": 0.113, "I": 0.131}, "rms_displacement_along_one_axis_at_0_K_Å": {"Cr": 0.045, "I": 0.044}, "rms_displacement_by_axis_at_298_K_Å": {"Cr": {"a": 0.107, "b": 0.106, "c": 0.122}, "I": {"a": 0.128, "b": 0.128, "c": 0.136}}}, "measured": ["Measured on CrI3 (phase not stated): standard entropy 200 J/(mol K) (298 K).", "Measured on CrI3 (phase not stated): standard entropy 199.6 J/(mol K) (298 K)."], "structure": {"cell": {"a": 6.915, "b": 11.972, "c": 7.027, "beta": 108.31}, "sites": [["Cr", "4g", 0, 0.1666, 0], ["I", "4i", 0.2229, 0, 0.2378], ["I", "8j", 0.2498, 0.1756, 0.7657]], "relaxed_in": "r²SCAN+U+rVV10 (U = 1 eV on Cr)", "starting_structure": "a calculated one from the Open Quantum Materials Database"}, "ground_state": {"method": "r²SCAN+U+rVV10", "program": "dft", "energy_above_hull_meV_per_atom": 0, "magnetic_order": "ferromagnetic", "kind_of_order_is_decided_in_this_method": false}, "notes_on_the_results": {"notes": ["The zone's boundary is listed only where a wave doubles the cell. The softest mode there has 88% of its kinetic energy on I and 12% on Cr, and moves the atoms mostly along b.", "The forces are those of its calculated ferromagnetic order at 0 K.", "The remaining notes are on the crystal's structure and ground state.", "The magnetic order is undecided, since the lowest states are too close to rank with confidence.", "The gap depends on the order: in r²SCAN+U+rVV10 and on the same k-points, another state, with opposed spins and no net moment, has a gap that is 0.21 eV wider."]}, "run_times": {"this_property": ["r²SCAN+U+rVV10 single point, 60 runs (spin-polarised): from 11 s (8 atoms, 128 k-points) to 88 s (16 atoms, 64 k-points) on 16 vCPUs, summing to 44 min.", "PBEsol+U single point, 2 runs (8 atoms, spin-polarised): 12 s (32 k-points) and 39 s (192 k-points) on 4 vCPUs (AMD EPYC).", "PBEsol+U relaxation, 2 runs (8 atoms, spin-polarised): 8 s (160 k-points, 2 steps) and 17 s (84 k-points, 6 steps) on 16 vCPUs (AMD EPYC).", "PBEsol+U single point with band energies (8 atoms, 160 k-points, bands at 151 k-points, spin-polarised): 20 s on 16 vCPUs (AMD EPYC).", "PBEsol+U single point with band energies, 2 runs (8 atoms, 160 k-points, spin-polarised): 31 s (bands at 17 k-points) and 35 s (bands at 27 k-points) on 4 vCPUs (AMD EPYC).", "PBEsol+U DFPT permittivity and Born charges with their ground state (8 atoms, 84 k-points, further k-points of its own for the field's response, spin-polarised): 85 s on 16 vCPUs (AMD EPYC).", "phonopy, phonon spectrum and thermal properties from given force constants (8 atoms): 2 s on 4 vCPUs (AMD EPYC).", "phonopy, phonon density of states from given force constants (8 atoms): 2 s on 4 vCPUs (AMD EPYC).", "phonopy, phonon dispersion from given force constants (8 atoms): 2 s on 4 vCPUs (AMD EPYC).", "Together these used 12 vCPU-hours."]}}